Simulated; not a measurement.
{"step": "Ti(NH)Br3* → TiNBr3* + H*", "face": "TiN(100)", "about": "Part of a network of reactions for the thermal atomic layer deposition of TiN on itself. The slab was cut from the crystal at rev-vdW-DF2's lattice (a = 4.230 Å), and is 6.4 Å thick, with its lowest 50% of atoms held and N and Ti outermost. In rev-vdW-DF2 it had the lowest surface energy of 6 endings with the film's own formula, of 6 low-index faces that aren't polar, each in its smallest cell. In rev-vdW-DF2's tests of this slab with Cl, CO and an adatom, a finer k-mesh than the energies' moved an energy of adsorption by up to 0.03 eV (1.4%), a wider cell (where the site was the same) by 0.010 eV (0.5%), and more held layers by 0.12 eV (6.2%), where the percentages are of those energies' mean size. Its low work function can bring the program's warning of density in the vacuum, but 7.5 Å more vacuum moved the energies of NH₃, NH₂ and Br by under 0.001 eV (0.1% of their binding). Vibrations are taken on a rigid slab, so by the reduced mass the stretch of a bond to one of its N, other than H's, can be a quarter or more too low.", "method": "Plane-wave PAW DFT in our DFT code. rev-vdW-DF2 made the structures and vibrations, from starts that learned potentials proposed, and r²SCAN+rVV10, optB88-vdW and RPBE are single points on those structures. optB88-vdW is close kin to rev-vdW-DF2, so their agreement shows little, and RPBE has no dispersion, so it binds large fragments too weakly. A star marks what is adsorbed. Each fragment is alone in its cell on a clean face, where a film that grows is crowded and rough. Energies are electronic, with no zero-point energy unless they say so. The slab is Ti48N48, with its lowest 48 atoms held, in a cell of 1.07 nm² by 25 Å, with a dipole correction. Its k-mesh is 2×2 shifted for structures and 3×3 for energies, which are extrapolated from a Gaussian smearing of 0.2 eV. Each energy had a search for lower electronic states. rev-vdW-DF2's also tested for a magnet, and the other methods have spin only where it found one. Wavenumbers are with the slab held still, so by the reduced mass the stretch of a bond to one of its atoms is too low, by up to about half where that atom is much the lighter. Reactants and products are each at their lowest found, and apart, from runs that aren't among those timed here. Atoms count as bonded within 1.22 times the sum of their covalent radii plus 0.1 Å, and hollows of different stacking aren't told apart.", "search": "The learned potential PET-MAD began 18 scans and 40 guesses with the bonds half made, and refined the lowest, which it also tried at 24 other places. Another learned potential climbed from 32 copies of the lowest tops. DFT tried 2 of the lowest paths, and a lower one may exist. Moves between sites and conformers are taken to be faster than the step. One calculator jumped between all these structures, which is the likely cause of any warning on its trajectory's energy.", "known_errors": ["Against 15 barriers of small molecules on Ru, Rh, Ir and NiAl, derived from measurements (three are those of functionals that match molecular beams, one of them RPBE), the mean absolute error was 0.41 eV (46% of the mean size) in rev-vdW-DF2, 0.50 (55%) in r²SCAN+rVV10, 0.35 (39%) in optB88-vdW and 0.16 (18%) in RPBE. On average rev-vdW-DF2 put the 7 from the gas 0.56 eV (77%) too low, the 5 splittings on the surface 0.29 eV (31%) too low and the 3 recombinations 0.28 eV (22%) too high. In rev-vdW-DF2, 29 differences between them of over 0.2 eV (0.87 on average) were 58% off, and 86% had the right sign. So rev-vdW-DF2 missed our pass mark (0.2 eV and 25%, with differences under 50% off and 85% right in sign). RPBE met it. Trends between faces are barely tested. No measured case had a halogen, a precursor or a large ligand, or was on Mo or a silicide.", "In all 26 whole reactions that were checked against tabulated enthalpies (of metal halides, carbonyls and RuO₄), all four methods put the way from the gaseous precursor to the film too far uphill, by a mean 1.6 to 1.9 eV a molecule (47% to 57% of the mean size). Their spread doesn't show this error, and how it's shared among the steps is unknown.", "A random 162 steps were searched again on PET-MAD alone, about three times as hard and from another seed. In rev-vdW-DF2 its top was over 0.1 eV lower (about 14% of a typical barrier) in 24, and that much higher in 11. Only 10 of the lower ones were converged saddles that lead to the products, and those were at most 0.5 eV lower.", "As a test of the program alone, VASP made r²SCAN+rVV10 single points on the same structures for 1099 steps of smaller fragments without spin. Its barriers differed from our DFT code's by a mean 0.004 eV (0.6% of their mean size), and by at most 0.03."], "outcome": "The top is a saddle that was converged on DFT's forces, with a negative curvature along its mode. DFT relaxations from its two sides gave the structures before and after it. Those could stop at 0.05 eV/Å, so either may be a shelf and no true minimum.", "top_above_the_reactants_eV": {"rev-vdW-DF2": 1.54, "r²SCAN+rVV10": 1.58, "optB88-vdW": 1.61, "RPBE": 1.63, "range": "0.09 eV, 6% of their mean size (0.07 eV without RPBE)"}, "reaction_energy_eV": {"rev-vdW-DF2": 1.01, "r²SCAN+rVV10": 0.86, "optB88-vdW": 0.91, "RPBE": 0.94, "range": "0.15 eV, 16% of their mean size (0.15 eV without RPBE)", "signs": "agree"}, "rates": {"about": "By transition-state theory, at kT/h over the highest in free energy of the top and the two sides, with no tunnelling, diffusion or count of equivalent paths. Where two fragments meet, a constant is per site, and is to be multiplied by both coverages. The adsorbate's atoms vibrate harmonically on a rigid slab, with imaginary modes and those under 50 cm⁻¹ raised to that, which understates the entropy of what is loosely bound.", "°C": [200, 300, 400], "forward": {"rev-vdW-DF2_zero_point_change_to_the_top_eV": -0.11, "rev-vdW-DF2_prefactor_over_the_top_at_300_°C_per_s": "3.6e+12", "log10_rate_constant_per_s": {"rev-vdW-DF2": [-2.7, 0.0, 1.8], "r²SCAN+rVV10": [-3.1, -0.4, 1.6], "optB88-vdW": [-3.5, -0.7, 1.3], "RPBE": [-3.7, -0.8, 1.2], "range": [1.0, 0.8, 0.6], "range_without_RPBE": [0.8, 0.7, 0.5]}}, "backward": {"rev-vdW-DF2_zero_point_change_to_the_top_eV": 0.0, "rev-vdW-DF2_prefactor_over_the_top_at_300_°C_per_s": "5.3e+12", "log10_rate_constant_per_s": {"rev-vdW-DF2": [7.1, 8.1, 8.8], "r²SCAN+rVV10": [5.1, 6.4, 7.4], "optB88-vdW": [5.2, 6.6, 7.5], "RPBE": [5.4, 6.7, 7.6], "range": [2.0, 1.7, 1.4], "range_without_RPBE": [2.0, 1.7, 1.4]}}}, "in_rev-vdW-DF2": {"apart": {"Ti(NH)Br3*": "Ti to 1 N and 4 Ti; Br to 1 Ti (×3); N to 1 Ti", "TiNBr3*": "Ti to 1 N and 4 Ti; Br to 1 Ti (×3); N to 1 Ti", "H*": "H to 1 Ti"}, "along_the_path": {"before": {"eV_against_the_top_on_the_structures_mesh": -1.52, "parting_N5–H6_Å": 1.02, "bonded": "Ti to 1 N and 4 Ti; Br to 1 Ti (×3); N to 1 Ti"}, "top": {"eV_against_the_top_on_the_structures_mesh": 0.0, "parting_N5–H6_Å": 1.39, "bonded": "Ti to 1 N and 4 Ti; Br to 1 Ti (×3); N to 1 Ti; H to 1 N and 1 Ti"}, "after": {"eV_against_the_top_on_the_structures_mesh": -0.37, "parting_N5–H6_Å": 2.21, "bonded": "Ti to 1 N and 4 Ti; Br to 1 Ti (×3); N to 1 Ti; H to 1 N"}}, "at_the_top": {"bonds_to_the_slab_Å": {"Ti1–N(s)": [1.98], "Ti1–Ti(s)": [2.84, 3.03, 3.11, 3.2], "Br2–Ti(s)": [2.65], "Br3–Ti(s)": [2.69], "Br4–Ti(s)": [2.69], "N5–Ti(s)": [1.93], "H6–N(s)": [1.3], "H6–Ti(s)": [2.0]}, "own_bonds_Å": {"Ti1–Br2": 2.75, "Ti1–Br3": 2.54, "Ti1–Br4": 2.57, "Ti1–N5": 1.79}, "bader_charge_e": -0.93, "bader_charges_e": {"Ti1": 1.74, "Br2": -0.65, "Br3": -0.6, "Br4": -0.6, "N5": -1.23, "H6": 0.41}, "work_function_eV": {"clean": 3.17, "with_it": 4.66}, "d_band_centre_of_the_bonded_atoms_when_clean_eV": 0.79, "largest_move_of_a_slab_atom_Å": 0.28, "wavenumbers_cm-1": "1465i 52 65 81 100 102 115 119 134 153 212 277 312 349 550 740 974 1404", "structure_Å": "Ti1 0.00 0.00 2.06; Br2 2.66 0.42 2.62; Br3 0.50 -2.42 2.64; Br4 -0.16 2.51 2.62; N5 -1.78 -0.06 1.92; H6 -2.15 1.04 1.16; Ti(s) 0.68 -2.20 -0.03; Ti(s) -0.13 2.16 -0.05; Ti(s) 2.40 0.38 -0.02; Ti(s) -1.93 -0.61 0.07; N(s) 0.24 -0.04 0.10; N(s) -2.30 1.67 0.03"}}, "run_times": ["a search for a fragment's poses with the learned potential PET-MAD (102 atoms): 652 s on 16 vCPUs (Intel Xeon).", "a search for a step's saddles with the learned potential PET-MAD (102 atoms): 867 s on 16 vCPUs (Intel Xeon).", "rev-vdW-DF2 search for a saddle and its ends in our DFT code, with the learned potential PET-MAD choosing the steps (102 atoms): 3,232 s on 16 vCPUs (Intel Xeon).", "rev-vdW-DF2 relaxation of a slab in our DFT code (96 atoms): 72 s on 16 vCPUs (Intel Xeon).", "rev-vdW-DF2 single point on a slab in our DFT code, with a search for lower electronic states, 3 runs (96 to 102 atoms): 53 to 339 s each on 16 vCPUs (AMD EPYC, Intel Xeon).", "r²SCAN+rVV10 single point on a slab in our DFT code, with a search for lower electronic states, 2 runs (96 to 102 atoms): 141 to 401 s each on 16 vCPUs (AMD EPYC).", "optB88-vdW single point on a slab in our DFT code, with a search for lower electronic states, 2 runs (96 to 102 atoms): 53 to 74 s each on 16 vCPUs (AMD EPYC).", "RPBE single point on a slab in our DFT code, with a search for lower electronic states, 2 runs (96 to 102 atoms): 92 to 125 s each on 16 vCPUs (Intel Xeon).", "searches for saddles and their ends with a learned potential, and not DFT (102 atoms): 17 s on one shared H100.", "rev-vdW-DF2 force constants of an adsorbate by finite differences in our DFT code (102 atoms): 476 s on 16 vCPUs (AMD EPYC)."]}